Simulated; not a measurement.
{"formula": "NaSnAsSe3", "space_group": "P2_1/m", "property": "electric field gradients and quadrupole couplings", "method": {"name": "r²SCAN+rVV10", "program": "dft", "known_error": "In our tests on 74 crystals, 83 quadrupole couplings of various elements lay typically 10% from the measured ones, and within 25% four times in five, though small ones can be far off."}, "notes": ["The gradients are for atoms at rest. Vzz is the tensor's principal value of largest size. A coupling is the size of eQVzz/h, for the isotope's tabulated quadrupole moment Q (Stone, IAEA, INDC(NDS)-0833, 2021). A site's number counts its element's sites in the structure's order.", "Spin–orbit coupling is left out, which can move the gradients at and beside Sn. In our tests it moved some heavy elements' by next to nothing, and Bi's in Bi₂Se₃ by over half."], "caution": "The crystal's structure or ground state is in some doubt; see the notes after the results.", "structure": {"cell": {"a": 7.256, "b": 3.999, "c": 10.218, "beta": 91.09}, "sites": [["Na", "2e", 0.0728, 0.25, 0.1597], ["Sn", "2e", 0.7562, 0.25, 0.4916], ["As", "2e", 0.4598, 0.25, 0.8429], ["Se", "2e", 0.094, 0.25, 0.6617], ["Se", "2e", 0.4236, 0.25, 0.3036], ["Se", "2e", 0.7195, 0.25, -0.0016]], "relaxed_in": "r²SCAN+rVV10", "starting_structure": "a calculated one from the Alexandria database"}, "values": {"sites": {"Na": {"Vzz_1e21_V_per_m2": -0.26, "asymmetry": 0.64, "isotope": "23Na", "quadrupole_coupling_size_MHz": 0.664, "highest_NQR_line_MHz": 0.354}, "Sn": {"Vzz_1e21_V_per_m2": -6.65, "asymmetry": 0.71}, "As": {"Vzz_1e21_V_per_m2": -4.05, "asymmetry": 0.18, "Vzz_axis": "at 30° to its shortest bond (to Se)", "isotope": "75As", "quadrupole_coupling_size_MHz": 30.5, "highest_NQR_line_MHz": 15.3}, "Se1": {"Vzz_1e21_V_per_m2": -2.65, "asymmetry": 0.51}, "Se2": {"Vzz_1e21_V_per_m2": -23.8, "asymmetry": 0.33}, "Se3": {"Vzz_1e21_V_per_m2": 23.2, "asymmetry": 0.24}}}, "ground_state": {"method": "r²SCAN+rVV10", "program": "dft", "energy_above_hull_meV_per_atom": 64, "magnetic_order": "none"}, "notes_on_the_results": {"notes": ["By Löwdin's projections, As's p orbital along the axis of Vzz holds 0.93 electrons, and the two across it 0.89 each on average. These counts move charge from anions to cations, so they compare only between sites with like neighbours, and to about 0.03 electron. In our tests an imbalance of under 0.2 electron followed the gradient poorly.", "The remaining notes are on the crystal's structure and ground state.", "The crystal's relaxation moved far from the starting structure.", "The crystal's strongest bonds, judged by their lengths, formed layers before its relaxation, and now form a three-dimensional network.", "In r²SCAN+rVV10, a gap as narrow as this crystal's is often half the real one, or less."]}, "run_times": {"this_property": ["r²SCAN+rVV10 single point with electric field gradients (12 atoms, 140 k-points): 11 s on 16 vCPUs (Intel Xeon).", "r²SCAN+rVV10 single point (12 atoms, 140 k-points): 18 s on 16 vCPUs (Intel Xeon).", "Together these used 7.7 vCPU-minutes."]}}